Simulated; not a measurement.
{"formula": "Ir2MnGa", "space_group": "Fm-3m", "property": "vacancy", "of": {"defect": "Mn vacancy", "charge": 0}, "method": {"name": "r²SCAN supercell, relaxed in a fixed cell", "program": "dft", "known_error": "In 25 pure metals the vacancy's energy was 0.3 eV from the measured one on average and up to 1.1 eV off; no alloy or metallic compound was checked, and of magnetic compounds only two oxides, whose O vacancies were 0.3 and 0.9 eV too high."}, "notes": ["It is in an antiferromagnetic supercell of 56 atoms that repeats every 9.6 Å.", "In the compound the chemical potential of Mn is at most its element's, and wherever it is lower, the vacancy costs less by as much.", "The values leave out spin–orbit coupling.", "The remaining notes are on the crystal's structure and ground state.", "r²SCAN can give a metal moments that are too large, or that the real one lacks, and can choose the wrong order."], "caution": "The crystal's structure or ground state is in some doubt; see the notes after the results.", "structure": {"cell": {"a": 6.053}, "sites": [["Ir", "8c", 0.25, 0.25, 0.25], ["Mn", "4a", 0, 0, 0], ["Ga", "4b", 0.5, 0.5, 0.5]], "relaxed_in": "r²SCAN", "starting_structure": "a calculated one from the Materials Cloud three-dimensional crystals database, as copied in the data set Massive Atomic Diversity"}, "values": {"formation_energy_with_its_atom_put_in_its_element_eV": 1.93, "the_same_with_no_atom_moved_eV": 2.12, "element_as": "antiferromagnetic δ-Mn (space group Im-3m, lower in r²SCAN than its usual form)", "change_of_net_moment_muB": 4.3}, "ground_state": {"method": "r²SCAN", "program": "dft", "energy_above_hull_meV_per_atom": 0, "magnetic_order": "antiferromagnetic"}, "notes_on_the_results": {"notes": ["Relaxing moves the nearest atoms: 8 Ir by 0.04 Å inwards; 6 Ga by 0.04 Å inwards.", "A learned potential (PET-OMat) gave DFT its first guess, and found no other low minimum by pushing the atoms around this vacancy.", "The remaining notes are on the crystal's structure and ground state.", "In its magnetic order, a distortion shifts atoms by up to 0.01 Å, which is averaged out in the structure that is given."]}, "run_times": {"this_property": ["The learned potential PET-OMat, relaxations of a supercell with a vacancy (55 atoms, 1 defect position): 32 s on 16 vCPUs (AMD EPYC).", "r²SCAN relaxation in a fixed cell, 2 runs (3×3×3 k-mesh, spin-polarised): 43 s (56 atoms, 4 steps) and 44 s (55 atoms, 5 steps) on 16 vCPUs (AMD EPYC).", "r²SCAN single point, 3 runs (spin-polarised): from 14 s (8 atoms, 1,225 k-points) to 2.0 min (55 atoms, 175 k-points) on 16 vCPUs (AMD EPYC), summing to 2.7 min.", "r²SCAN single point (8 atoms, 189 k-points, spin-polarised): 9 s on 4 vCPUs (AMD EPYC).", "Together these used 76 vCPU-minutes.", "Its runs, timed or not, include those on the perfect crystal, but not any shared ones behind its element's energy."]}}